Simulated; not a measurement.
{"material": "amorphous SiO₂/largely crystalline HfO₂ with an oxide layer of 50% Ac and 50% Sn", "family": "dipole layers between amorphous silica and largely crystalline hafnia", "design": {"dopant": "Ac", "codopant": "Sn", "share": 50}, "added_cations_1e14_per_cm2": {"Ac": 3.63, "Sn": 3.63}, "method": "Learned potentials made this structure. NEP89 quenched the two films, and PET-MAD relaxed them, and then, with every mass set to 25 u, melted the middle of the stack at 5000 K, held it at 3200 K for 4.5 ps, cooled it to 1400 K in 9 ps and then to 100 K, and relaxed it. r²SCAN at 500 eV (PAW, Γ point, dipole correction) then relaxed it for up to 12 steps, towards 0.12 eV/Å. Atoms tagged 0 stayed where the potentials put them, and those tagged 2 moved as one body. The undoped stacks' and crystalline oxides' values were calculated beforehand in the DFT code, with the same PAW files. A threshold shift is the vacuum step of a blank, which is the same stack with a layer of HfO₂, less this stack's.", "check_against_measurements": "This method missed its check: for six elements, differences between mean shifts were 0.32 V off, where 0.25 was allowed and predicting no change gives 0.44. That supports a large change's direction, and not its size. The other quantities are unchecked. No measured shift was compared for Ac. No measured shift was compared for Sn.", "limits": "There is no silicon channel, gate metal or fixed charge, and the layer was put at the interface by hand. The potentials have no explicit long-range electrostatics. PET-MAD's energies favour large dipoles more than r²SCAN's do, so it probably exaggerates differences between layers. The slab's free faces can set its gap. The melt's height is fixed by an assumed volume for each oxide, which the added thickness mostly repeats.", "note": "This is one small glass. Its step scatters from glass to glass by 0.6 to 1.2 V, depending on the layer, so only the mean of many is a prediction. A state's shares are as the DFT code divides it among the atoms, and another division would give other shares.", "zero_of_the_shifts": "The blank only adds HfO₂ to HfO₂, which should shift nothing, yet its vacuum step lies 0.26 ± 0.05 V from that of the stack with no layer, for an unknown cause. So the zero of these shifts is unsure by about that much, and those from the blank were mostly more negative than the measured ones.", "threshold_shift_of_all_cells_V": {"mean": -0.503, "standard_error": 0.077, "cells": 111, "mean_from_the_stack_with_no_layer": -0.244}, "r2SCAN": {"vacuum_step_hafnia_less_silica_eV": -2.182, "slab_gap_eV": 2.762, "highest_filled_state_shares": {"Si": 0.04, "O": 0.95, "Hf": 0.0, "Ac": 0.02, "Sn": 0.0}, "lowest_empty_state_shares": {"Si": 0.02, "O": 0.58, "Hf": 0.1, "Ac": 0.01, "Sn": 0.28}, "threshold_shift_V": 0.488, "largest_force_left_eV_per_angstrom": 0.109, "dopants": {"Ac": {"effective_coordination_number": 5.6, "oxygen_bond_angstrom": 2.502, "share_of_its_oxygens_on_Si": 0.57, "share_of_its_oxygens_on_Hf": 0.48}, "Sn": {"effective_coordination_number": 5.21, "oxygen_bond_angstrom": 2.053, "share_of_its_oxygens_on_Si": 0.32, "share_of_its_oxygens_on_Hf": 0.63}}, "Si_O_Si_bridges": 40, "oxygens_on_one_Si": 16, "O_O_bonds": 0}, "structure_from_the_learned_potentials": {"cell_angstrom": [10.5, 10.5, 30.0], "elements": "Si O O O O O Si O O O O O Si Si O Si O O O Si O O O Si O Si Si Si O O Si Si O Si Si Si O O O Si Si O Si O O Si O O O O O Si O Si O O O O Si O Si O Si O O O O O O O O O O O O O O O Hf Hf O O O O O Hf Hf Hf Hf O O O O O O O Hf O Hf Hf O Hf O Hf Hf O O O O O Hf O O O O O O Hf O O O Hf O O Hf Hf O Hf O O Hf O Hf Hf O Hf O O O O O O Hf Hf O O Ac O O Ac Sn Ac Sn O O O O O Sn Sn O Ac O O O O", "tags": "1101111100111111100001001000011101100010000010000010101010100010111001111112221212212121112122112122222122211121121221121211111222122122111222111111111111111111111111", "positions_angstrom": [[0.081, 5.015, 11.469], [8.034, 7.77, 15.329], [5.498, 1.942, 7.977], [1.031, 0.405, 15.63], [6.367, 0.343, 14.197], [2.903, 6.4, 11.0], [2.054, 6.248, 9.595], [2.746, 6.621, 13.855], [8.62, 5.064, 6.877], [3.021, 6.167, 8.183], [5.268, 9.13, 12.311], [6.834, 3.898, 12.653], [2.84, 5.725, 12.516], [7.947, 0.694, 14.389], [3.685, 0.076, 18.843], [9.739, 4.37, 15.736], [4.097, 4.658, 12.573], [2.45, 4.68, 5.974], [6.457, 4.384, 8.206], [3.416, 8.642, 6.438], [3.221, 0.674, 7.617], [8.234, 5.911, 9.442], [1.993, 8.897, 7.234], [6.089, 3.212, 7.155], [8.667, 4.239, 14.481], [8.752, 9.887, 7.499], [2.376, 6.126, 6.669], [6.188, 8.374, 7.989], [5.011, 3.895, 6.151], [3.781, 1.616, 10.057], [5.455, 4.351, 13.521], [4.983, 10.307, 13.412], [9.232, 0.253, 6.2], [8.531, 7.002, 10.626], [8.35, 3.462, 13.038], [0.744, 7.982, 7.761], [3.233, 3.182, 7.97], [9.786, 8.64, 7.672], [1.144, 7.562, 9.299], [7.53, 5.58, 7.993], [8.826, 3.444, 6.778], [0.48, 1.343, 7.817], [0.002, 1.269, 6.258], [3.533, 9.895, 5.408], [0.918, 5.041, 10.006], [3.462, 3.5, 6.37], [7.404, 2.807, 6.307], [4.726, 8.61, 7.372], [8.807, 0.345, 8.819], [3.287, 2.171, 5.464], [0.174, 7.868, 14.675], [3.953, 1.818, 8.519], [1.342, 0.322, 12.619], [2.821, 0.724, 6.011], [2.494, 5.283, 16.839], [9.991, 2.781, 5.851], [8.948, 9.893, 14.101], [9.069, 2.975, 8.32], [9.365, 8.658, 15.167], [6.768, 6.92, 7.571], [9.789, 1.638, 8.878], [0.836, 6.633, 6.831], [6.475, 8.886, 11.182], [7.237, 9.408, 7.325], [4.045, 1.02, 12.854], [9.57, 3.802, 11.976], [1.414, 4.851, 12.437], [3.229, 7.18, 5.757], [1.272, 0.677, 5.497], [7.207, 7.421, 11.514], [7.412, 10.153, 11.428], [6.025, 8.661, 9.601], [3.687, 5.285, 20.884], [9.043, 5.262, 20.996], [8.929, 3.507, 18.958], [10.082, 5.339, 24.543], [2.025, 5.345, 24.582], [7.593, 3.597, 22.774], [2.464, 1.876, 19.118], [0.877, 0.089, 24.163], [6.023, 8.789, 20.068], [10.119, 3.588, 22.586], [2.026, 8.838, 24.582], [6.803, 4.273, 16.74], [4.826, 5.351, 24.524], [10.336, 0.076, 20.39], [3.457, 8.844, 23.048], [10.338, 3.662, 20.393], [7.149, 5.976, 15.687], [3.607, 8.916, 20.898], [4.828, 1.85, 24.526], [0.853, 8.689, 19.953], [10.119, 7.091, 22.586], [4.868, 7.096, 22.566], [1.279, 3.563, 18.818], [9.548, 9.362, 16.631], [8.71, 5.346, 23.07], [8.716, 6.87, 18.977], [8.709, 1.847, 23.07], [0.877, 7.091, 24.165], [7.595, 7.098, 22.775], [6.118, 0.099, 24.158], [4.826, 8.848, 24.522], [10.176, 0.771, 16.911], [0.878, 3.59, 24.165], [2.339, 0.091, 22.764], [4.867, 3.594, 22.569], [9.029, 5.412, 16.717], [0.929, 5.661, 20.097], [3.835, 3.609, 18.931], [6.119, 3.598, 24.157], [6.43, 3.361, 18.98], [6.555, 6.715, 17.426], [7.266, 5.348, 24.587], [0.98, 1.799, 20.579], [2.341, 3.594, 22.767], [10.082, 8.847, 24.542], [9.968, 7.089, 20.475], [3.701, 1.868, 20.829], [2.028, 1.84, 24.582], [9.012, 1.806, 20.98], [6.119, 7.098, 24.154], [6.207, 1.702, 20.851], [2.968, 2.161, 16.997], [4.882, 7.156, 20.476], [7.547, 5.128, 18.536], [9.104, 0.45, 18.775], [3.458, 1.843, 23.05], [7.269, 1.85, 24.592], [7.591, 0.1, 22.776], [5.102, 3.605, 20.49], [7.266, 8.85, 24.588], [3.457, 5.346, 23.05], [2.428, 8.929, 18.749], [2.338, 7.094, 22.763], [8.709, 8.849, 23.068], [9.01, 8.94, 20.908], [1.12, 0.331, 18.464], [6.441, 0.596, 18.41], [4.866, 0.097, 22.569], [10.086, 1.84, 24.538], [10.117, 0.087, 22.583], [2.571, 5.219, 19.015], [7.667, 1.838, 19.461], [8.229, 1.175, 15.916], [9.655, 6.31, 11.64], [2.249, 2.273, 11.567], [1.964, 8.132, 16.991], [3.472, 7.116, 18.986], [5.523, 2.255, 16.657], [1.671, 6.824, 15.539], [9.708, 10.116, 11.493], [4.992, 0.058, 20.444], [8.452, 1.844, 13.318], [2.186, 2.598, 14.221], [9.2, 8.346, 10.155], [3.983, 9.847, 14.676], [5.11, 3.228, 14.596], [1.932, 3.483, 15.963], [2.422, 0.552, 14.261], [10.388, 2.958, 16.319], [7.555, 8.831, 18.145], [6.144, 5.598, 20.051], [0.639, 5.025, 15.153], [5.856, 5.746, 14.239], [10.462, 1.677, 10.336]]}, "structure_after_r2SCAN": {"cell_angstrom": [10.5, 10.5, 30.0], "elements": "Si O O O O O Si O O O O O Si Si O Si O O O Si O O O Si O Si Si Si O O Si Si O Si Si Si O O O Si Si O Si O O Si O O O O O Si O Si O O O O Si O Si O Si O O O O O O O O O O O O O O O Hf Hf O O O O O Hf Hf Hf Hf O O O O O O O Hf O Hf Hf O Hf O Hf Hf O O O O O Hf O O O O O O Hf O O O Hf O O Hf Hf O Hf O O Hf O Hf Hf O Hf O O O O O O Hf Hf O O Ac O O Ac Sn Ac Sn O O O O O Sn Sn O Ac O O O O", "tags": "1101111100111111100001001000011101100010000010000010101010100010111001111112221212212121112122112122222122211121121221121211111222122122111222111111111111111111111111", "positions_angstrom": [[0.032, 4.934, 11.308], [8.009, 7.493, 15.035], [5.498, 1.942, 7.977], [0.948, 0.12, 15.34], [6.32, 0.166, 14.088], [2.874, 6.351, 10.916], [2.018, 6.225, 9.534], [2.788, 6.401, 13.7], [8.62, 5.064, 6.877], [3.021, 6.167, 8.183], [5.224, 8.892, 12.261], [6.76, 3.659, 12.343], [2.814, 5.548, 12.338], [7.916, 0.482, 14.119], [3.607, -0.218, 18.478], [9.653, 4.13, 15.443], [4.014, 4.422, 12.286], [2.45, 4.68, 5.974], [6.457, 4.384, 8.206], [3.416, 8.642, 6.438], [3.221, 0.674, 7.617], [8.235, 5.766, 9.447], [1.993, 8.897, 7.234], [6.089, 3.212, 7.155], [8.572, 4.06, 14.192], [8.752, 9.887, 7.499], [2.376, 6.126, 6.669], [6.188, 8.374, 7.989], [5.011, 3.895, 6.151], [3.857, 1.586, 10.051], [5.387, 4.119, 13.202], [4.944, 10.096, 13.309], [9.232, 0.253, 6.2], [8.486, 6.886, 10.592], [8.279, 3.272, 12.747], [0.744, 7.982, 7.761], [3.233, 3.182, 7.97], [9.786, 8.64, 7.672], [1.127, 7.564, 9.298], [7.53, 5.58, 7.993], [8.826, 3.444, 6.778], [0.48, 1.343, 7.817], [0.002, 1.269, 6.258], [3.533, 9.895, 5.408], [0.878, 5.012, 9.861], [3.462, 3.5, 6.37], [7.404, 2.807, 6.307], [4.726, 8.61, 7.372], [8.807, 0.345, 8.819], [3.287, 2.171, 5.464], [0.137, 7.638, 14.349], [3.953, 1.818, 8.519], [1.347, 0.106, 12.431], [2.821, 0.724, 6.011], [2.449, 5.023, 16.534], [9.991, 2.781, 5.851], [8.904, 9.672, 13.853], [9.069, 2.975, 8.32], [9.326, 8.405, 14.866], [6.768, 6.92, 7.571], [9.789, 1.638, 8.878], [0.836, 6.633, 6.831], [6.473, 8.73, 11.176], [7.237, 9.408, 7.325], [4.017, 0.794, 12.743], [9.486, 3.721, 11.731], [1.364, 4.717, 12.271], [3.229, 7.18, 5.757], [1.272, 0.677, 5.497], [7.168, 7.247, 11.494], [7.392, 9.984, 11.518], [6.019, 8.597, 9.597], [3.611, 4.988, 20.509], [8.966, 4.96, 20.602], [8.878, 3.187, 18.576], [10.02, 5.04, 24.144], [1.963, 5.046, 24.183], [7.531, 3.298, 22.375], [2.393, 1.568, 18.76], [0.815, -0.209, 23.764], [5.978, 8.476, 19.739], [10.057, 3.29, 22.186], [1.964, 8.54, 24.183], [6.761, 3.989, 16.373], [4.764, 5.052, 24.125], [10.27, -0.23, 20.014], [3.395, 8.545, 22.648], [10.275, 3.382, 19.994], [7.073, 5.711, 15.341], [3.545, 8.619, 20.5], [4.766, 1.552, 24.126], [0.787, 8.38, 19.625], [10.057, 6.792, 22.187], [4.806, 6.797, 22.166], [1.219, 3.269, 18.434], [9.516, 9.085, 16.337], [8.648, 5.048, 22.671], [8.618, 6.589, 18.615], [8.647, 1.548, 22.67], [0.815, 6.793, 23.765], [7.533, 6.8, 22.375], [6.056, -0.2, 23.758], [4.764, 8.55, 24.122], [10.104, 0.509, 16.601], [0.816, 3.292, 23.765], [2.277, -0.208, 22.365], [4.804, 3.295, 22.17], [8.954, 5.157, 16.443], [0.843, 5.366, 19.7], [3.772, 3.31, 18.551], [6.057, 3.299, 23.758], [6.377, 3.052, 18.596], [6.448, 6.408, 17.088], [7.204, 5.05, 24.188], [0.908, 1.52, 20.214], [2.279, 3.295, 22.368], [10.02, 8.548, 24.142], [9.887, 6.802, 20.081], [3.652, 1.562, 20.443], [1.966, 1.542, 24.183], [8.948, 1.517, 20.608], [6.057, 6.8, 23.755], [6.164, 1.445, 20.536], [2.846, 1.839, 16.658], [4.842, 6.849, 20.085], [7.481, 4.831, 18.158], [9.01, 0.148, 18.431], [3.396, 1.545, 22.651], [7.207, 1.551, 24.193], [7.529, -0.198, 22.376], [5.049, 3.321, 20.095], [7.204, 8.551, 24.189], [3.395, 5.047, 22.65], [2.374, 8.632, 18.45], [2.276, 6.795, 22.363], [8.647, 8.551, 22.669], [8.945, 8.649, 20.527], [1.044, 0.015, 18.162], [6.283, 0.259, 18.2], [4.804, -0.202, 22.169], [10.024, 1.542, 24.139], [10.055, -0.212, 22.184], [2.515, 4.931, 18.662], [7.604, 1.545, 19.118], [8.206, 0.929, 15.66], [9.674, 6.259, 11.579], [2.203, 2.194, 11.449], [1.855, 7.846, 16.715], [3.43, 6.815, 18.616], [5.429, 1.953, 16.295], [1.584, 6.577, 15.257], [9.747, 9.98, 11.33], [4.988, -0.219, 20.014], [8.422, 1.665, 13.079], [2.105, 2.38, 14.0], [9.031, 8.234, 10.013], [3.973, 9.676, 14.61], [5.03, 3.014, 14.285], [1.836, 3.247, 15.717], [2.401, 0.33, 14.062], [10.304, 2.71, 15.992], [7.475, 8.545, 17.718], [6.066, 5.262, 19.71], [0.549, 4.804, 14.891], [5.782, 5.523, 13.897], [10.459, 1.66, 10.322]]}, "run_times": ["melt and quench of 2 cells with the learned potential PET-MAD, 64 runs (166 atoms): 2,729 to 7,114 s each on 4 vCPUs (AMD EPYC, Intel Xeon).", "r²SCAN relaxation, 127 runs (166 atoms): 375 to 3,554 s each on 16 vCPUs (AMD EPYC, Intel Xeon).", "HSE06 single point, 3 runs (166 atoms): 745 to 1,917 s each on 16 vCPUs (AMD EPYC, Intel Xeon)."]}